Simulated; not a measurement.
{"subject": "A step of wet etching: the In–O bond of [In(OH)₃–OSi(OH)₃]⁻, attacked in water by HCl, with 3 further water molecules", "context": "The cluster is a free molecule that stands for one site of a silicate of In, with no lattice to hold it. A metal starts with at most four neighbours here, fewer than it has in many solids, and so may react far more easily than its film. Its levels include its uptake of water, which is taken to be fast, so they aren't like for like with a nonmetal's. It can take up only the case's own few waters, which it shares with any second metal, so it may still have too few. The etchant is met in hydrochloric acid and the SC-2 clean. Clusters and etchants are crossed systematically, so this needn't be a workable etch, and one step's rate isn't a film's etch rate.", "cluster_smiles": "O[Si](O)(O)[O:2][In-:1]([OH])([OH])[OH]", "etchant_smiles": "[ClH:3]", "numbered_atoms": "1 is the centre, 2 leaves it, and 3 or an atom like it attacks. Protons on N, O, S and halogens are free to move, so the names are of the starting forms.", "total_charge": -1, "method": {"search": "A learned potential (OrbMol-v2), with a correction for the solvent that we fitted to DFT, searched at random for the complexes, intermediates and saddles, with protons passing directly or by way of the other molecules. It kept only paths on which the named etchant breaks the named bond, though a water may bind the centre too, and which leave the cluster's other bonds whole. So an attack by another of the molecules, on another bond or on a capping group may be faster. It also left out structures with a further bridge to a metal, which can be much lower. Most of that search ran on a quicker network that we taught to copy the potential, which then refined the lowest. A second search tried more of the waters on each metal, and other ways of sharing them and their protons, at the minima and saddles of the likelier paths, and a third did so again at those that then seemed to decide the barrier. DFT converged those that seemed clearly lower, and ωB97M-V chose among them. B3LYP-D4 binds each of a metal's ligands about 10 kJ/mol more weakly than ωB97M-V. That, and its liking for H₃O⁺, were then allowed for in choosing those forms, the paths and the side wells. All structures are closed shells, so no path by way of radicals, or of the solid's own electrons and holes, was searched.", "structures_and_vibrations": "B3LYP-D4 in PySCF, in a C-PCM continuum of water with SMD's radii (but at least 2 Å for metals), then converged the lowest candidates, followed each saddle downhill to both its ends by relaxations in short steps, and gave the vibrations, by differences of its forces. Its basis is def2-SVP on H to F, and def2-TZVP on heavier atoms without the main groups' f functions, with diffuse functions on N, chalcogens and halogens. Every structure, vibration and energy here is from DFT or beyond. ", "energies": "Final energies are single points by PySCF, in the def2-TZVPD basis with density fitting, in SMD's continuum of water at 25 °C, with SMD18's radii for Br and I and at least 2 Å for each metal. Elements past Kr have def2's scalar-relativistic core potentials, and there is no other relativity, no spin–orbit coupling and no counterpoise correction. The second continuum is C-PCM, with 1.2 times the van der Waals radii (1.32 Å for H, and at least 2.4 Å for metals) and no surface tensions. The values in a vacuum are on the same structures. There most ions with two or more negative charges don't bind their last electrons, which only the basis holds in. CCSD(T) is a composite estimate of its basis limit in a vacuum, with ωB97M-V's solvation energy added: Hartree–Fock in quadruple zeta, MP2's correlation extrapolated from triple and quadruple zeta (both by PySCF), and Psi4's DLPNO-CCSD(T) less its local MP2 in triple zeta, with its normal cut-offs, but for a tight one on pairs and looser ones on triples. The bases are jun-cc-pV(n+d)Z for H, B to F and Al to Cl, cc-pwCVnZ for the d block, and aug-cc-pwCVnZ less its highest diffuse shell for the heavier p block, with core potentials from Cu on. The d block's outer cores and the heavier p block's d shells are correlated, and other cores are frozen. On 14 small reactions of ours, the local approximation was 0.014 eV (0.6% of their mean size) from canonical CCSD(T) on average, and at most 0.04 eV (3%), and bound every complex a little too weakly.", "charges_and_bond_orders": "Charges, Wiberg's bond orders (both in intrinsic atomic orbitals) and frontier levels are ωB97M-V's in SMD. Atoms are numbered by their lines in that point's own structure, and angles are in degrees.", "free_energies": "A free energy adds to each method's energy the zero-point and thermal terms of a rigid rotor and harmonic oscillator, with Grimme's free-rotor entropy for soft modes, at 1 mol/L. Each state is the lowest arrangement that was found for it, with no symmetry number or entropy of conformers, so values are for one bond. Changes of conformer and of hydrogen bonds, the moves of protons away from an intermediate's centre or within the reactants' and products' complexes, and a metal's uptake of water are all taken to be fast.", "barriers_and_rates": "The barrier is the largest rise in free energy along the path, from the separate reactants, their complex, or any intermediate that is reached before that rise's top. B3LYP-D4, with estimated thermal terms, judges which minima off the path are so reached. But where such a minimum seemed deep enough to raise the barrier, and its way in lay within about 30 kJ/mol of that top, ωB97M-V at 25 °C settles it for all methods. Every method's barrier is along the path that is lowest by ωB97M-V, which needn't be its own lowest. Rates are Eyring's, with no tunnelling or recrossing. The continuum is that of pure water at 25 °C at every temperature, which is a rough stand-in for a hot or concentrated bath, and its own entropy is counted in the energy. Bringing molecules together costs a gas's entropy here, so a barrier from the separate reactants probably grows too fast with temperature, by roughly 15 kJ/mol in 100 K, and these rates give no reliable activation energy."}, "known_errors": "These calculations missed their check against measurements, in every method. On 31 measured rates of molecules in water, ωB97M-V's barriers are 13 kJ/mol (17%) off on average, which is over a hundredfold in rate. It orders 49 of 53 clearly different pairs of molecules' rates rightly, but its differences are about as far off as the measured ones are large. Against 19 etch rates of Si, Ge and their compounds, each taken as one site's barrier, it's 27 kJ/mol (30%) off, and orders only 16 of 21 clear pairs rightly, so it doesn't predict selectivities. Its 22 activation energies are 30 kJ/mol (51%) too low on average. No molecule tested an oxidation, fluoride's attack on Si, or any bond of Si or Ge but Si–O, and nothing tested HfO₂, ZrO₂, a low-k film or any III–V compound but AlN. For metals, ωB97M-V's barriers are 15 kJ/mol (29%) too low on average for eight exchanges on dissolved Al and Ga. Against nine etch rates of metals' oxides they are 44 (54%) too low, and order only 8 of 14 clear pairs rightly. In our own tests, three new searches in place of the one, with an earlier and less thorough way of following them up, moved 102 barriers by 4 kJ/mol (6%) on average, 13 of them by over 10, and by at most 26. Converging and vibrating the structures again in a triple-zeta basis on every atom moved 21 smaller cases' barriers by 1.2 kJ/mol (1.4%) on average, and by at most 4. The forces leave out the grid's response. Adding it, on a finer grid, moved 34 structures' free energies by 0.3 kJ/mol on average (0.4% of a typical barrier), and by at most 3.", "separate_reactants": {"about": "The zero of every level is the cluster alone at 1 mol/L, and the etchant together with its waters at 1 mol/L, each in the continuum. That leaves out the coming together of Cl⁻ and H₃O⁺ from a dilute bath, whose free energy is +22 kJ/mol by ωB97M-V at 1 mol/L, from three waters round each. Its metal has taken up no more water there, so the other levels include any that it then binds.", "cluster": {"centre": "In6", "centre's_charge": 1.62, "centre's_neighbours": [{"atoms": "In6–O5", "group": "O(Si), which leaves", "length_ang": 2.09, "bond_order": 0.47, "charge": -1.09, "hydrogen_bonds_accepted": 0}, {"atoms": "In6–O7", "group": "OH", "length_ang": 2.064, "bond_order": 0.58, "charge": -1.01, "hydrogen_bonds_accepted": 0, "angle_from_the_leaving_atom": 111}, {"atoms": "In6–O8", "group": "OH", "length_ang": 2.096, "bond_order": 0.5, "charge": -0.96, "hydrogen_bonds_accepted": 1, "angle_from_the_leaving_atom": 98}, {"atoms": "In6–O9", "group": "OH", "length_ang": 2.063, "bond_order": 0.58, "charge": -1.01, "hydrogen_bonds_accepted": 0, "angle_from_the_leaving_atom": 105}], "highest_filled_eV": -10.406, "lowest_empty_eV": 0.214}, "etchant_with_its_waters": {"molecules": "Cl⁻ + H₃O⁺ + 2 H₂O", "highest_filled_eV": -9.665}}, "mechanism": "binding first: the metal takes a new group, beside its waters or in place of one, and the bond breaks afterwards", "lowest_path_found": [{"point": "the reactants' complex", "molecules": "InSiH₁₁O₉ + Cl⁻ + H₂O", "free_energy_at_25_C_kJ_per_mol": {"ωB97M-V": -65.3, "PBE0-D3(BJ)": -50.5, "r²SCAN-D4": -64.1, "LC-ωPBE-D3(BJ)": -55.0, "ωB97M-V in C-PCM": -79.2}, "energy_without_thermal_terms_by_ωB97M-V_kJ_per_mol": -136.0, "centre": "In6", "centre's_charge": 1.55, "centre's_neighbours": [{"atoms": "In6–O5", "group": "O(Si), which leaves", "length_ang": 2.131, "bond_order": 0.41, "charge": -1.06, "hydrogen_bonds_accepted": 1}, {"atoms": "In6–O7", "group": "OH", "length_ang": 2.082, "bond_order": 0.56, "charge": -1.01, "hydrogen_bonds_accepted": 0, "angle_from_the_leaving_atom": 166}, {"atoms": "In6–O8", "group": "OH₂", "length_ang": 2.293, "bond_order": 0.27, "charge": -0.74, "hydrogen_bonds_accepted": 0, "angle_from_the_leaving_atom": 87}, {"atoms": "In6–O9", "group": "OH", "length_ang": 2.124, "bond_order": 0.47, "charge": -0.96, "hydrogen_bonds_accepted": 1, "angle_from_the_leaving_atom": 90}, {"atoms": "In6–O12", "group": "OH₂", "length_ang": 2.336, "bond_order": 0.24, "charge": -0.73, "hydrogen_bonds_accepted": 0, "angle_from_the_leaving_atom": 80}, {"atoms": "In6–O13", "group": "OH₂", "length_ang": 2.344, "bond_order": 0.24, "charge": -0.73, "hydrogen_bonds_accepted": 0, "angle_from_the_leaving_atom": 88}]}, {"point": "saddle 1", "what": "Between the two ends of its descents, In6–Cl10 forms.", "unstable_mode_per_cm": "64i", "that_mode_mostly_changes": ["In6–Cl10"], "free_energy_at_25_C_kJ_per_mol": {"ωB97M-V": -47.5, "PBE0-D3(BJ)": -37.2, "r²SCAN-D4": -45.6, "LC-ωPBE-D3(BJ)": -38.0, "ωB97M-V in C-PCM": -66.3}, "energy_without_thermal_terms_by_ωB97M-V_kJ_per_mol": -122.5, "centre": "In6", "centre's_charge": 1.52, "centre's_neighbours": [{"atoms": "In6–O5", "group": "O(Si), which leaves", "length_ang": 2.098, "bond_order": 0.45, "charge": -1.05, "hydrogen_bonds_accepted": 1}, {"atoms": "In6–O7", "group": "OH", "length_ang": 2.057, "bond_order": 0.6, "charge": -1.0, "hydrogen_bonds_accepted": 0, "angle_from_the_leaving_atom": 150}, {"atoms": "In6–O8", "group": "OH₂", "length_ang": 2.302, "bond_order": 0.26, "charge": -0.74, "hydrogen_bonds_accepted": 0, "angle_from_the_leaving_atom": 87}, {"atoms": "In6–O9", "group": "OH", "length_ang": 2.089, "bond_order": 0.51, "charge": -0.95, "hydrogen_bonds_accepted": 1, "angle_from_the_leaving_atom": 98}, {"atoms": "In6–Cl10", "group": "Cl", "length_ang": 3.223, "bond_order": 0.2, "charge": -0.73, "hydrogen_bonds_accepted": 3, "angle_from_the_leaving_atom": 80}, {"atoms": "In6–O13", "group": "OH₂", "length_ang": 2.357, "bond_order": 0.23, "charge": -0.73, "hydrogen_bonds_accepted": 0, "angle_from_the_leaving_atom": 91}]}, {"point": "intermediate 1", "what": "an intermediate with the bond whole, and a new group other than water on the metal", "molecules": "InSiH₇O₇Cl⁻ + 3 H₂O", "free_energy_at_25_C_kJ_per_mol": {"ωB97M-V": -73.7, "PBE0-D3(BJ)": -67.8, "r²SCAN-D4": -72.5, "LC-ωPBE-D3(BJ)": -66.7, "ωB97M-V in C-PCM": -95.1}, "energy_without_thermal_terms_by_ωB97M-V_kJ_per_mol": -149.4, "centre": "In6", "centre's_charge": 1.44, "centre's_neighbours": [{"atoms": "In6–O5", "group": "O(Si), which leaves", "length_ang": 2.078, "bond_order": 0.47, "charge": -1.08, "hydrogen_bonds_accepted": 0}, {"atoms": "In6–O7", "group": "OH", "length_ang": 2.096, "bond_order": 0.51, "charge": -0.95, "hydrogen_bonds_accepted": 1, "angle_from_the_leaving_atom": 116}, {"atoms": "In6–O8", "group": "OH", "length_ang": 2.088, "bond_order": 0.51, "charge": -0.94, "hydrogen_bonds_accepted": 1, "angle_from_the_leaving_atom": 113}, {"atoms": "In6–O9", "group": "OH₂", "length_ang": 2.335, "bond_order": 0.24, "charge": -0.76, "hydrogen_bonds_accepted": 0, "angle_from_the_leaving_atom": 90}, {"atoms": "In6–Cl10", "group": "Cl", "length_ang": 2.522, "bond_order": 0.6, "charge": -0.6, "hydrogen_bonds_accepted": 0, "angle_from_the_leaving_atom": 97}]}, {"point": "saddle 2", "what": "Between the two ends of its descents, H23 moves from O12 to O5 and H24 moves from O7 to O12.", "unstable_mode_per_cm": "1135i", "that_mode_mostly_changes": ["O12–H24", "O7–H24", "O12–H23", "O5–H23"], "free_energy_at_25_C_kJ_per_mol": {"ωB97M-V": -47.9, "PBE0-D3(BJ)": -46.7, "r²SCAN-D4": -65.0, "LC-ωPBE-D3(BJ)": -44.9, "ωB97M-V in C-PCM": -71.5}, "energy_without_thermal_terms_by_ωB97M-V_kJ_per_mol": -106.8, "centre": "In6", "centre's_charge": 1.42, "centre's_neighbours": [{"atoms": "In6–O5", "group": "OH(Si), which leaves", "length_ang": 2.339, "bond_order": 0.24, "charge": -0.96, "hydrogen_bonds_accepted": 0}, {"atoms": "In6–O7", "group": "OH₂", "length_ang": 2.203, "bond_order": 0.36, "charge": -0.84, "hydrogen_bonds_accepted": 0, "angle_from_the_leaving_atom": 84}, {"atoms": "In6–O8", "group": "OH", "length_ang": 2.136, "bond_order": 0.46, "charge": -0.96, "hydrogen_bonds_accepted": 1, "angle_from_the_leaving_atom": 88}, {"atoms": "In6–O9", "group": "OH", "length_ang": 2.15, "bond_order": 0.42, "charge": -0.9, "hydrogen_bonds_accepted": 2, "angle_from_the_leaving_atom": 82}, {"atoms": "In6–Cl10", "group": "Cl", "length_ang": 2.5, "bond_order": 0.62, "charge": -0.59, "hydrogen_bonds_accepted": 0, "angle_from_the_leaving_atom": 172}, {"atoms": "In6–O13", "group": "OH₂", "length_ang": 2.314, "bond_order": 0.25, "charge": -0.74, "hydrogen_bonds_accepted": 0, "angle_from_the_leaving_atom": 80}], "other_changing_bonds": [{"atoms": "O5–H23", "length_ang": 1.15, "bond_order": 0.47}, {"atoms": "O7–H24", "length_ang": 1.197, "bond_order": 0.44}, {"atoms": "O12–H23", "length_ang": 1.279, "bond_order": 0.36}, {"atoms": "O12–H24", "length_ang": 1.229, "bond_order": 0.41}]}, {"point": "intermediate 2", "what": "an intermediate with the bond whole, and a new group other than water on the metal", "molecules": "InSiH₇O₇Cl⁻ + 3 H₂O", "free_energy_at_25_C_kJ_per_mol": {"ωB97M-V": -59.0, "PBE0-D3(BJ)": -58.1, "r²SCAN-D4": -62.9, "LC-ωPBE-D3(BJ)": -54.2, "ωB97M-V in C-PCM": -82.6}, "energy_without_thermal_terms_by_ωB97M-V_kJ_per_mol": -130.5, "centre": "In6", "centre's_charge": 1.45, "centre's_neighbours": [{"atoms": "In6–O5", "group": "OH(Si), which leaves", "length_ang": 2.426, "bond_order": 0.2, "charge": -0.89, "hydrogen_bonds_accepted": 0}, {"atoms": "In6–O7", "group": "OH", "length_ang": 2.099, "bond_order": 0.48, "charge": -0.91, "hydrogen_bonds_accepted": 2, "angle_from_the_leaving_atom": 80}, {"atoms": "In6–O8", "group": "OH", "length_ang": 2.081, "bond_order": 0.52, "charge": -0.94, "hydrogen_bonds_accepted": 1, "angle_from_the_leaving_atom": 82}, {"atoms": "In6–O9", "group": "OH", "length_ang": 2.088, "bond_order": 0.51, "charge": -0.93, "hydrogen_bonds_accepted": 1, "angle_from_the_leaving_atom": 84}, {"atoms": "In6–Cl10", "group": "Cl", "length_ang": 2.507, "bond_order": 0.62, "charge": -0.59, "hydrogen_bonds_accepted": 0, "angle_from_the_leaving_atom": 177}]}, {"point": "saddle 3", "what": "Between the two ends of its descents, In6–O5 breaks.", "unstable_mode_per_cm": "40i", "that_mode_mostly_changes": ["O5–In6"], "free_energy_at_25_C_kJ_per_mol": {"ωB97M-V": -51.7, "PBE0-D3(BJ)": -52.7, "r²SCAN-D4": -53.3, "LC-ωPBE-D3(BJ)": -48.8, "ωB97M-V in C-PCM": -69.7}, "energy_without_thermal_terms_by_ωB97M-V_kJ_per_mol": -124.6, "centre": "In6", "centre's_charge": 1.45, "centre's_neighbours": [{"atoms": "In6–O5", "group": "OH(Si), which leaves", "length_ang": 3.145, "bond_order": 0.06, "charge": -0.93, "hydrogen_bonds_accepted": 0}, {"atoms": "In6–O7", "group": "OH", "length_ang": 2.079, "bond_order": 0.53, "charge": -0.93, "hydrogen_bonds_accepted": 1, "angle_from_the_leaving_atom": 75}, {"atoms": "In6–O8", "group": "OH", "length_ang": 2.094, "bond_order": 0.48, "charge": -0.9, "hydrogen_bonds_accepted": 2, "angle_from_the_leaving_atom": 75}, {"atoms": "In6–O9", "group": "OH", "length_ang": 2.064, "bond_order": 0.55, "charge": -0.94, "hydrogen_bonds_accepted": 1, "angle_from_the_leaving_atom": 71}, {"atoms": "In6–Cl10", "group": "Cl", "length_ang": 2.433, "bond_order": 0.71, "charge": -0.54, "hydrogen_bonds_accepted": 0, "angle_from_the_leaving_atom": 175}]}, {"point": "the products' complex", "molecules": "InH₇O₅Cl⁻ + SiH₄O₄ + H₂O", "free_energy_at_25_C_kJ_per_mol": {"ωB97M-V": -64.0, "PBE0-D3(BJ)": -54.3, "r²SCAN-D4": -67.4, "LC-ωPBE-D3(BJ)": -55.9, "ωB97M-V in C-PCM": -84.3}, "energy_without_thermal_terms_by_ωB97M-V_kJ_per_mol": -130.2, "centre": "In6", "centre's_charge": 1.43, "centre's_neighbours": [{"atoms": "In6–O5", "group": "OH(Si), which leaves", "length_ang": 4.006, "bond_order": 0, "charge": -0.97, "hydrogen_bonds_accepted": 0}, {"atoms": "In6–O7", "group": "OH", "length_ang": 2.148, "bond_order": 0.4, "charge": -0.89, "hydrogen_bonds_accepted": 2}, {"atoms": "In6–O9", "group": "OH", "length_ang": 2.13, "bond_order": 0.46, "charge": -0.95, "hydrogen_bonds_accepted": 1}, {"atoms": "In6–Cl10", "group": "Cl", "length_ang": 2.516, "bond_order": 0.6, "charge": -0.6, "hydrogen_bonds_accepted": 0}, {"atoms": "In6–O11", "group": "OH₂", "length_ang": 2.346, "bond_order": 0.24, "charge": -0.74, "hydrogen_bonds_accepted": 0}, {"atoms": "In6–O12", "group": "OH", "length_ang": 2.129, "bond_order": 0.46, "charge": -0.95, "hydrogen_bonds_accepted": 1}, {"atoms": "In6–O13", "group": "OH₂", "length_ang": 2.371, "bond_order": 0.22, "charge": -0.72, "hydrogen_bonds_accepted": 0}]}], "barrier": {"at_25_C_kJ_per_mol": {"ωB97M-V": 25.8, "PBE0-D3(BJ)": 21.1, "r²SCAN-D4": 19.2, "LC-ωPBE-D3(BJ)": 21.8, "ωB97M-V in C-PCM": 25.4}, "range_over_the_methods_kJ_per_mol": 6.6, "that_range_as_percent_of_ωB97M-V's_barrier": 26, "by_ωB97M-V_it_runs": "from intermediate 1 to saddle 2", "its_parts_by_ωB97M-V_kJ_per_mol": {"energy_in_a_vacuum": 38.1, "the_continuum": 4.5, "zero_point_energy": -20.4, "thermal_enthalpy": -3.4, "minus_T_times_entropy": 6.9}, "the_same_rise_by_the_structures'_B3LYP-D4_kJ_per_mol": 26.3}, "rates": [{"celsius": 25, "barrier_by_ωB97M-V_kJ_per_mol": 25.8, "log10_of_the_rate_per_second_with_1_mol_per_L_of_etchant_with_its_parts_together": {"ωB97M-V": 8.3, "PBE0-D3(BJ)": 9.1, "r²SCAN-D4": 9.4, "LC-ωPBE-D3(BJ)": 9.0, "ωB97M-V in C-PCM": 8.3}}, {"celsius": 80, "barrier_by_ωB97M-V_kJ_per_mol": 26.9, "log10_of_the_rate_per_second_with_1_mol_per_L_of_etchant_with_its_parts_together": {"ωB97M-V": 8.9, "PBE0-D3(BJ)": 9.6, "r²SCAN-D4": 9.9, "LC-ωPBE-D3(BJ)": 9.5, "ωB97M-V in C-PCM": 9.0}}], "another_path": {"mechanism": "binding first: the metal takes a new group, beside its waters or in place of one, and the bond breaks afterwards", "points": ["the reactants' complex", "saddle 1", "intermediate 1", {"point": "saddle 4", "what": "Between the two ends of its descents, In6–O5 breaks, H23 moves from O12 to O5 and H24 moves from O7 to O12.", "unstable_mode_per_cm": "1170i", "that_mode_mostly_changes": ["O7–H24", "O12–H24", "O12–H23", "O5–H23"], "free_energy_at_25_C_kJ_per_mol": {"ωB97M-V": -40.6, "PBE0-D3(BJ)": -41.0, "r²SCAN-D4": -58.7, "LC-ωPBE-D3(BJ)": -38.6, "ωB97M-V in C-PCM": -60.6}, "energy_without_thermal_terms_by_ωB97M-V_kJ_per_mol": -99.7, "centre": "In6", "centre's_charge": 1.42, "centre's_neighbours": [{"atoms": "In6–O5", "group": "OH(Si), which leaves", "length_ang": 2.473, "bond_order": 0.19, "charge": -0.95, "hydrogen_bonds_accepted": 1}, {"atoms": "In6–O7", "group": "OH", "length_ang": 2.186, "bond_order": 0.38, "charge": -0.85, "hydrogen_bonds_accepted": 1, "angle_from_the_leaving_atom": 83}, {"atoms": "In6–O8", "group": "OH", "length_ang": 2.135, "bond_order": 0.46, "charge": -0.95, "hydrogen_bonds_accepted": 1, "angle_from_the_leaving_atom": 85}, {"atoms": "In6–O9", "group": "OH", "length_ang": 2.121, "bond_order": 0.47, "charge": -0.95, "hydrogen_bonds_accepted": 1, "angle_from_the_leaving_atom": 83}, {"atoms": "In6–Cl10", "group": "Cl", "length_ang": 2.507, "bond_order": 0.62, "charge": -0.6, "hydrogen_bonds_accepted": 0, "angle_from_the_leaving_atom": 174}, {"atoms": "In6–O13", "group": "OH₂", "length_ang": 2.314, "bond_order": 0.26, "charge": -0.74, "hydrogen_bonds_accepted": 0, "angle_from_the_leaving_atom": 85}], "other_changing_bonds": [{"atoms": "O5–H23", "length_ang": 1.186, "bond_order": 0.44}, {"atoms": "O7–H24", "length_ang": 1.24, "bond_order": 0.4}, {"atoms": "O12–H23", "length_ang": 1.232, "bond_order": 0.4}, {"atoms": "O12–H24", "length_ang": 1.183, "bond_order": 0.45}]}, "the products' complex"], "barrier_at_25_C_kJ_per_mol": {"ωB97M-V": 33.1, "PBE0-D3(BJ)": 26.8, "r²SCAN-D4": 18.5, "LC-ωPBE-D3(BJ)": 28.1, "ωB97M-V in C-PCM": 34.5}}, "net_reaction": {"about": "That bond's reaction with the neutral reagent, between separate molecules in the continuum with no explicit water, each at 1 mol/L but for water, which is pure. Against eight measured equilibria, ωB97M-V's net reactions are 28 kJ/mol (109%) too favourable for the four in which HF replaces a borate's OH, and 6 (47%) off on average for the rest.", "smiles": "Cl + O[Si](O)(O)[O][In-]([OH])([OH])[OH] >> O[Si](O)(O)O + [OH][In-]([OH])([OH])[Cl]", "free_energy_at_25_C_kJ_per_mol": {"ωB97M-V": -76.3, "PBE0-D3(BJ)": -78.7, "r²SCAN-D4": -74.8, "LC-ωPBE-D3(BJ)": -73.1, "CCSD(T)": -74.4, "ωB97M-V in C-PCM": -75.6}, "energy_without_thermal_terms_by_ωB97M-V_kJ_per_mol": -66.7}, "starts_in_the_search": 11386, "series": ["[M(OH)₃–OSi(OH)₃]⁻, in which what changes is the element M", "[In(OH)₃–OSi(OH)₃]⁻ with each etchant"], "structures_ang": {"the separate cluster": ["O 1.597 2.347 1.459", "Si 1.015 1.554 0.130", "O -0.502 2.087 -0.221", "O 2.081 2.113 -1.004", "O 1.033 -0.043 0.291", "In -0.517 -1.424 0.043", "O -0.209 -2.607 -1.619", "O -2.069 -0.060 -0.303", "O -0.639 -2.397 1.858", "H 1.148 2.174 2.299", "H -1.187 1.357 -0.302", "H 1.945 1.813 -1.915", "H 0.020 -3.505 -1.333", "H -2.497 -0.241 -1.154", "H -1.220 -3.168 1.772"], "the reactants' complex": ["O -0.820 0.351 2.766", "Si 0.523 -0.366 2.154", "O 0.701 -1.750 3.044", "O 1.871 0.540 2.445", "O 0.343 -0.644 0.578", "In -0.876 0.435 -0.798", "O -1.652 1.428 -2.455", "O -1.467 -1.599 -1.676", "O -2.414 0.555 0.661", "Cl 3.123 1.854 -0.147", "O 0.485 -3.028 -0.547", "O 1.107 0.329 -2.030", "O 0.085 2.413 0.014", "H -1.522 0.501 2.061", "H 1.562 -2.191 3.004", "H 2.284 0.965 1.658", "H -2.618 1.453 -2.378", "H -1.463 -1.602 -2.647", "H -2.927 1.369 0.542", "H -0.799 -2.282 -1.386", "H 0.527 -2.184 -0.010", "H 0.177 -3.711 0.067", "H 1.835 0.754 -1.511", "H 1.047 0.843 -2.852", "H 1.075 2.390 -0.039", "H -0.188 3.178 -0.517"], "saddle 1": ["O 2.753 0.514 1.179", "Si 1.294 -0.163 1.514", "O 0.393 0.961 2.313", "O 1.532 -1.402 2.571", "O 0.545 -0.650 0.171", "In -0.547 0.441 -1.249", "O -0.609 1.478 -3.025", "O -0.681 -1.512 -2.460", "O -2.435 0.202 -0.391", "Cl 2.382 1.716 -1.684", "O 0.569 -3.146 -0.747", "O -2.202 0.336 2.244", "O -0.160 2.431 -0.047", "H 2.794 0.933 0.286", "H -0.581 0.745 2.391", "H 2.049 -2.164 2.270", "H 0.275 1.867 -3.127", "H -0.224 -1.449 -3.315", "H -3.061 0.850 -0.748", "H -0.244 -2.257 -1.961", "H -0.035 -3.704 -0.234", "H 0.607 -2.278 -0.260", "H -2.344 0.315 1.246", "H -2.786 1.035 2.573", "H 0.002 2.207 0.896", "H 0.715 2.694 -0.406"], "intermediate 1": ["O 1.076 -1.122 2.197", "Si 1.839 -0.045 1.214", "O 3.435 -0.444 1.405", "O 1.706 1.483 1.820", "O 1.351 -0.169 -0.306", "In -0.087 0.625 -1.578", "O -0.567 2.646 -1.297", "O -1.239 -0.826 -2.540", "O -1.694 0.379 0.099", "Cl 1.449 1.026 -3.538", "O -0.691 2.673 1.317", "O -1.245 -2.083 1.134", "O -0.868 -3.129 -1.295", "H 0.241 -1.519 1.849", "H 4.083 0.148 0.998", "H 0.849 1.957 1.688", "H 0.063 3.201 -1.781", "H -0.980 -2.274 -1.815", "H -1.531 1.071 0.775", "H -0.961 -0.889 -3.466", "H -0.629 2.857 0.330", "H -1.042 3.471 1.737", "H -1.612 -0.496 0.556", "H -1.894 -2.590 1.644", "H 0.059 -3.382 -1.420", "H -1.112 -2.569 0.272"], "saddle 2": ["O -2.152 -1.478 0.883", "Si -0.965 -2.000 -0.119", "O -1.403 -1.987 -1.697", "O -0.631 -3.574 0.204", "O 0.309 -0.992 0.090", "In 0.035 1.245 -0.535", "O 2.019 1.006 -1.462", "O -1.047 0.559 -2.246", "O -1.652 1.111 0.792", "Cl -0.060 3.716 -0.906", "O -0.569 1.424 3.168", "O 2.522 -1.271 -0.841", "O 1.373 1.509 1.334", "H -2.124 -0.475 0.944", "H -1.301 -1.051 -2.066", "H -0.509 -3.834 1.129", "H 1.952 1.109 -2.424", "H -0.620 0.580 3.642", "H -1.112 1.295 2.332", "H -0.540 0.750 -3.049", "H -2.356 1.719 0.525", "H 1.841 2.359 1.349", "H 1.347 -1.248 -0.334", "H 2.356 -0.121 -1.242", "H 2.505 -1.856 -1.613", "H 0.781 1.505 2.139"], "intermediate 2": ["O -2.852 0.532 1.110", "Si -2.189 -0.770 0.404", "O -3.265 -1.468 -0.618", "O -1.783 -1.987 1.407", "O -0.837 -0.211 -0.372", "In 0.640 1.618 0.226", "O 1.799 -0.001 0.890", "O 0.542 1.966 -1.823", "O -0.991 2.290 1.343", "Cl 2.278 3.412 0.844", "O 0.554 -1.575 2.633", "O 1.185 -1.729 -1.109", "O 1.608 -0.023 -3.232", "H -2.183 1.281 1.284", "H -3.747 -0.891 -1.228", "H -0.920 -1.882 1.899", "H 2.672 0.301 1.181", "H 1.063 -0.987 2.000", "H -0.719 2.508 2.247", "H 1.011 2.788 -2.033", "H 1.079 -2.386 2.704", "H 1.009 -0.197 -3.974", "H -0.188 -0.894 -0.725", "H 1.631 -1.217 -0.389", "H 1.404 -1.226 -1.931", "H 1.197 0.750 -2.740"], "saddle 3": ["O -2.522 -0.585 -0.365", "Si -2.062 -1.006 1.146", "O -2.836 -2.430 1.404", "O -2.496 0.052 2.310", "O -0.424 -1.094 1.210", "In 0.432 1.856 0.536", "O -0.737 1.999 2.250", "O -0.746 1.244 -1.084", "O 2.133 0.714 0.783", "Cl 1.299 4.060 -0.022", "O 3.311 0.594 -1.612", "O 0.782 -2.376 -0.801", "O 0.872 -0.343 -2.576", "H -1.927 0.125 -0.747", "H -2.818 -2.805 2.297", "H -1.881 0.850 2.364", "H -1.132 2.883 2.304", "H 4.002 -0.084 -1.590", "H 1.857 -0.177 1.052", "H -1.120 2.014 -1.540", "H 2.931 0.613 -0.687", "H 1.772 -0.013 -2.349", "H 0.029 -1.594 0.475", "H 0.222 -3.087 -1.147", "H 0.799 -1.683 -1.517", "H 0.260 0.274 -2.096"], "the products' complex": ["O -1.251 4.216 -1.513", "Si -0.818 2.783 -0.831", "O 0.266 3.193 0.319", "O -2.147 2.070 -0.198", "O -0.148 1.829 -1.982", "In 0.328 -0.754 1.043", "O 0.809 -0.402 -1.020", "O -0.233 -2.506 -2.218", "O 1.096 1.135 1.660", "Cl -0.061 -1.593 3.383", "O 0.084 -2.999 0.405", "O -1.718 -0.358 0.608", "O 2.561 -1.540 1.183", "H -1.912 4.197 -2.220", "H 0.606 2.415 0.882", "H -0.146 -2.999 -0.564", "H 0.236 0.953 -1.648", "H 0.156 -1.642 -1.882", "H 0.954 1.251 2.611", "H -2.261 -0.557 1.385", "H 3.031 -1.179 1.953", "H -0.654 -3.433 0.861", "H 1.770 -0.397 -1.143", "H -1.140 -2.292 -2.486", "H -2.020 1.114 0.131", "H 2.614 -2.506 1.281"], "saddle 4": ["O -2.340 -1.137 1.070", "Si -1.186 -1.799 0.115", "O -1.629 -1.929 -1.454", "O -0.907 -3.346 0.592", "O 0.122 -0.818 0.222", "In -0.241 1.478 -0.623", "O 1.766 1.199 -1.442", "O -1.261 0.534 -2.244", "O -1.951 1.408 0.630", "Cl -0.398 3.864 -1.374", "O 1.017 -0.118 2.664", "O 2.238 -1.098 -0.887", "O 0.928 2.147 1.259", "H -2.292 -0.126 1.015", "H -1.523 -1.027 -1.906", "H -0.792 -3.517 1.538", "H 1.756 1.354 -2.399", "H 0.649 -0.502 1.825", "H -1.785 1.934 1.426", "H -0.722 0.612 -3.045", "H 0.298 -0.183 3.311", "H 1.020 1.382 1.894", "H 1.146 -1.080 -0.314", "H 2.095 0.019 -1.248", "H 2.160 -1.671 -1.665", "H 1.833 2.420 1.040"]}, "run_times": ["search by a learned potential (OrbMol-v2) plus a model of solvation (26 atoms): 713 s on 32 vCPUs (AMD EPYC).", "convergence of saddles, with the descents to their ends, by B3LYP-D4 in C-PCM water, in PySCF, 7 runs (26 atoms): 552 to 791 s each on 16 vCPUs (AMD EPYC, Intel Xeon).", "relaxation of the lowest candidates by B3LYP-D4 in C-PCM water, in PySCF, 6 runs (26 atoms): 269 to 526 s each on 16 vCPUs (AMD EPYC, Intel Xeon).", "search by a learned potential (OrbMol-v2) plus a model of solvation, 6 runs (11 to 26 atoms): 124 to 1,771 s each on 16 vCPUs (AMD EPYC, Intel Xeon).", "vibrations by B3LYP-D4 in C-PCM water, in PySCF, 10 runs (26 atoms): 527 to 1,294 s each on 32 vCPUs (AMD EPYC, Intel Xeon).", "def2-TZVPD single points in PySCF, in four functionals in SMD water, and in ωB97M-V also in C-PCM and a vacuum, 13 runs (26 atoms): 535 to 855 s each on 8 vCPUs (AMD EPYC, Intel Xeon).", "relaxation of the lowest candidates by B3LYP-D4 in C-PCM water, in PySCF (15 atoms): 249 s on 8 vCPUs (AMD EPYC).", "vibrations by B3LYP-D4 in C-PCM water, in PySCF (15 atoms): 254 s on 16 vCPUs (AMD EPYC).", "relaxation of the lowest candidates by B3LYP-D4 in C-PCM water, in PySCF, 4 runs (2 to 11 atoms): 16 to 324 s each on 4 vCPUs (AMD EPYC).", "vibrations by B3LYP-D4 in C-PCM water, in PySCF, 4 runs (2 to 11 atoms): 7 to 170 s each on 4 vCPUs (AMD EPYC).", "search by a learned potential (OrbMol-v2) plus a model of solvation, 3 runs (2 to 9 atoms): 9 to 208 s each on 4 vCPUs (AMD EPYC, Intel Xeon).", "def2-TZVPD single points in PySCF, in four functionals in SMD water, and in ωB97M-V also in C-PCM and a vacuum, 5 runs (2 to 15 atoms): 9 to 323 s each on 4 vCPUs (AMD EPYC, Intel Xeon)."]}